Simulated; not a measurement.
{"formula": "Au2Zn3Sn2", "space_group": "P6_3/mmc", "property": "plasma frequency and Fermi velocity", "method": {"name": "r²SCAN", "program": "The DFT code and BoltzTraP2 26.3.1", "known_error": "In our tests on 28 metals, its plasma frequencies missed the measured ones by 13% in the median and were mostly too high, most of all in the magnets Fe and FeSn, at 1.7 and 2.6 times the measured."}, "notes": ["BoltzTraP2 interpolated the bands from 15552 irreducible k-points. The sums over the Fermi surface are at 300 K, without spin–orbit coupling. The plasma frequency is Drude's, unscreened. All electrons are taken to have one mean free path λ, which isn't calculated. Correlations that make electrons heavier are left out.", "The remaining notes are on the crystal's structure and ground state.", "r²SCAN puts grey tin, the reference for Sn, about 0.1 eV per atom too far below white tin, the metal (against the real difference in Mehl et al., arXiv:2010.07168). So a metal's formation energy can be about 0.1 eV too high for each Sn atom, as our fit to measured intermetallics also finds, with a wide scatter. That changes its energy above the hull only where elemental Sn is a competing phase."], "structure": {"cell": {"a": 4.491, "c": 15.841}, "sites": [["Au", "2a", 0, 0, 0], ["Au", "2c", "1/3", "2/3", 0.25], ["Zn", "2d", "1/3", "2/3", 0.75], ["Zn", "4e", 0, 0, 0.1695], ["Sn", "4f", "1/3", "2/3", 0.0725]], "relaxed_in": "r²SCAN", "starting_structure": "a calculated one, made by putting other elements into a structure from the Materials Project or the Crystallography Open Database and relaxing it with the learned potential PET-OMat"}, "values": {"plasma_frequency_eV": 5.77, "rms_fermi_velocity_1e5_m_per_s": 8.33, "resistivity_times_mean_free_path_1e-16_ohm_m2": 13.2, "lowest_plasma_frequency_eV": 5.63, "highest_plasma_frequency_eV": 6.05, "resistivity_times_mean_free_path_along_best_axis_1e-16_ohm_m2": 11.4, "resistivity_times_mean_free_path_along_worst_axis_1e-16_ohm_m2": 14.4}, "ground_state": {"method": "r²SCAN", "program": "dft", "energy_above_hull_meV_per_atom": 60, "magnetic_order": "none"}, "notes_on_the_results": {"notes": ["The plasma frequency is 5.63 eV in the ab plane and 6.05 along c, with a root mean square of 5.77. On their own k-mesh, these sums have 0.36 states per eV and atom at the Fermi level.", "The resistivity times λ is 14.4 × 10⁻¹⁶ Ω m² in the ab plane and 11.4 along c, with a harmonic mean of 13.2."]}, "run_times": {"this_property": ["r²SCAN single point with band energies (14 atoms, 243 k-points, bands at 32 k-points): 27 s on 4 vCPUs (Intel Xeon).", "r²SCAN single point with band energies, 52 runs (14 atoms, 243 k-points): from 13 s (bands at 81 k-points) to 70 s (bands at 653 k-points) on 16 vCPUs, summing to 31 min.", "BoltzTraP2, band interpolation and Boltzmann transport, 6 runs (14 atoms): from 12 s (12 bands, 81 irreducible k-points) to 89 s (11 bands, 2,790 irreducible k-points) on 4 vCPUs (Intel Xeon), summing to 3.0 min.", "BoltzTraP2, band interpolation and Boltzmann transport, 2 runs (14 atoms): 6.4 min (11 bands, 7,826 irreducible k-points) and 27 min (12 bands, 15,552 irreducible k-points) on 32 vCPUs.", "Together these used 26 vCPU-hours."]}}